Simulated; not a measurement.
{"formula": "SrMg3Ag9", "space_group": "C2/m", "property": "electric field gradients and quadrupole couplings", "method": {"name": "r²SCAN", "program": "dft", "known_error": "In our tests on 74 crystals, 83 quadrupole couplings of various elements lay typically 10% from the measured ones, and within 25% four times in five, though small ones can be far off."}, "notes": ["The gradients are for atoms at rest. Vzz is the tensor's principal value of largest size. A coupling is the size of eQVzz/h, for the isotope's tabulated quadrupole moment Q (Stone, IAEA, INDC(NDS)-0833, 2021). A site's number counts its element's sites in the structure's order."], "caution": "Some of these results are doubtful; see the notes after them.", "structure": {"cell": {"a": 5.58, "b": 13.652, "c": 7.228, "beta": 111.85}, "sites": [["Sr", "2a", 0, 0, 0], ["Mg", "2d", 0, 0.5, 0.5], ["Mg", "4e", 0.25, 0.25, 0], ["Ag", "2c", 0, 0, 0.5], ["Ag", "8j", 0.1066, 0.3886, 0.2203], ["Ag", "8j", 0.1703, 0.1761, 0.3522]], "relaxed_in": "r²SCAN", "starting_structure": "a calculated one from the Alexandria database"}, "values": {"sites": {"Sr": {"Vzz_1e21_V_per_m2": 1.3, "asymmetry": 0.94, "isotope": "87Sr", "quadrupole_coupling_size_MHz": 9.6, "highest_NQR_line_MHz": 1.48}, "Mg1": {"Vzz_1e21_V_per_m2": -1.45, "asymmetry": 0.65, "Vzz_axis": "at 40° to its shortest bond (to Ag)", "isotope": "25Mg", "quadrupole_coupling_size_MHz": 6.96, "highest_NQR_line_MHz": 1.95}, "Mg2": {"Vzz_1e21_V_per_m2": -1.05, "asymmetry": 0.8, "Vzz_axis": "at 33° to its shortest bond (to Ag)", "isotope": "25Mg", "quadrupole_coupling_size_MHz": 5.05, "highest_NQR_line_MHz": 1.38}, "Ag1": {"Vzz_1e21_V_per_m2": 7.03, "asymmetry": 0.32}, "Ag2": {"Vzz_1e21_V_per_m2": -5.18, "asymmetry": 0.47}, "Ag3": {"Vzz_1e21_V_per_m2": -2.93, "asymmetry": 0.83}}}, "ground_state": {"method": "r²SCAN", "program": "dft", "energy_above_hull_meV_per_atom": 63, "magnetic_order": "none"}, "notes_on_the_results": {"notes": ["At Sr, Ag1, Ag2 and Ag3, a coarser mesh of k-points may change the gradient by up to a quarter, or by 0.04 × 10²¹ V/m² where it is small.", "Where the asymmetry is near 1, Vzz's sign and axis say little."]}, "run_times": {"this_property": ["r²SCAN single point with electric field gradients, 2 runs (13 atoms): 56 s (756 k-points) and 60 s (420 k-points) on 16 vCPUs (Intel Xeon)."]}}